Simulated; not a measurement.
{"formula": "Sr2InSbTe5", "space_group": "Cmc2_1", "property": "refractive index and optical absorption", "method": {"name": "r²SCAN+rVV10 by independent particles, moved to HSE06's gap, without excitons, local fields, phonons or spin–orbit coupling", "program": "dft", "known_error": "In our tests on 54 crystals with direct gaps over 1.2 eV, it missed the refractive index measured below the gap by 3% on average, while Abbe numbers were about a quarter too high, and absorption near the edge was often only half the measured."}, "notes": ["If p, d or f levels of Sb and Te form a band edge, spin–orbit coupling mixes them, which can brighten a weak or forbidden transition, though not one that parity forbids, and can shrink the spread between polarisations.", "The onsets share the error of HSE06's gap. In our tests on 150 semiconductors to which it gave 1 to 4 eV, HSE06 missed the measured gap by 0.3 eV on average, and was up to about 1 eV too narrow in ionic ones.", "The remaining notes are on the crystal's structure and ground state.", "Without spin–orbit coupling, a narrow gap in r²SCAN+rVV10 of a compound of Sb, Te, Hg or Tl can be too wide as well as too narrow."], "caution": "Some of these results are doubtful; see the notes after them.", "values": {"refractive_index_at_long_wavelengths": 3.33, "electronic_permittivity": 11.1, "refractive_index_at_589_nm": 5.01, "refractive_index_at_589_nm_by_polarisation": {"along a": 6.18, "along b": 3.62, "along c": 4.93}, "birefringence_at_long_wavelengths": 0.402, "birefringence_at_589_nm": 2.561, "abbe_number": null, "onset_of_direct_absorption_at_1_per_μm_eV": 1.71, "onset_above_band_gap_eV": 0.54, "onset_of_direct_absorption_at_10_per_μm_eV": 1.99, "direct_absorption_at_589_nm_per_μm": 20, "efficiency_of_an_ideal_solar_cell_0.5_μm_thick_by_direct_absorption_percent": 19.5}, "structure": {"cell": {"a": 4.462, "b": 19.882, "c": 13.772}, "sites": [["Sr", "4a", 0, 0.1114, 0], ["Sr", "4a", 0, 0.1277, 0.3703], ["In", "4a", 0, 0.4361, 0.2382], ["Sb", "4a", 0, 0.216, 0.6605], ["Te", "4a", 0, 0.048, 0.6178], ["Te", "4a", 0, 0.2799, 0.0119], ["Te", "4a", 0, 0.3056, 0.3228], ["Te", "4a", 0, 0.3594, 0.6824], ["Te", "4a", 0, 0.4959, 0.9115]], "relaxed_in": "r²SCAN+rVV10", "starting_structure": "a calculated one from the Alexandria database"}, "ground_state": {"method": "r²SCAN+rVV10", "program": "dft", "energy_above_hull_meV_per_atom": 17, "magnetic_order": "none"}, "notes_on_the_results": {"notes": ["Every transition is moved up by 0.27 eV, which makes the least direct gap 1.46 eV, as in HSE06. The band gap in HSE06 is 1.17 eV, and without phonons nothing is absorbed between the two.", "The transition across r²SCAN+rVV10's least direct gap, at Γ, is weak: its Kane energy 2|p|²/m is 0.97 eV, as a mean over polarisations (0.00 along a, 2.9 along b and 0.00 along c). The first transition at that point whose mean Kane energy is 1 eV or more lies 0.30 eV higher.", "Some polarisation reaches 1 per μm at 1.53 eV, and at 1.74 eV all of them do, a spread of 0.21 eV. By axis, it is first reached at 1.74 eV along a, 1.53 eV along b and 1.72 eV along c.", "Up to 8 eV, the mean ε₂, smoothed by 0.1 eV, has peaks of 14 at 2.2 eV and 16 at 3.0 eV.", "Light of 589 nm lies above the direct gap, so the index there is the real part of a complex one, which we haven't tested and which can change fast with the wavelength. The mean index doesn't rise from 656 nm to 486, where it is 4.39 and 4.00, so it has no Abbe number.", "Sunlight (AM1.5G) offers 41.6 mA/cm² above the band gap of 1.17 eV, of which a film 500 nm thick on a mirror, with no reflection at its front, absorbs 24.6 by direct transitions. With only the radiative loss of a perfect absorber with that gap, a film's efficiency would be 19.5%.", "Spin–orbit coupling, which is left out, narrows the least direct gap by 0.16 eV, and may move the onsets by as much."]}, "run_times": {"this_property": ["HSE06 single point with band energies (18 atoms, 24 k-points, bands at 7 k-points): 60 s on 32 vCPUs (AMD EPYC).", "r²SCAN+rVV10 single point with independent-particle optics (18 atoms, 81 k-points, 253 bands, k·p interpolation between the k-points): 76 s on 16 vCPUs (AMD EPYC).", "r²SCAN+rVV10 single point with independent-particle optics (18 atoms, 81 k-points, 1 k-point for the optics, 50 empty bands): 52 s on 16 vCPUs (AMD EPYC).", "Together these used 66 vCPU-minutes."]}}